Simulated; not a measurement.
{"formula": "La3AlSe6", "space_group": "Cmc2_1", "property": "refractive index and optical absorption", "method": {"name": "r²SCAN+rVV10 by independent particles, moved to HSE06's gap, without excitons, local fields, phonons or spin–orbit coupling", "program": "dft", "known_error": "In our tests on 54 crystals with direct gaps over 1.2 eV, it missed the refractive index measured below the gap by 3% on average, while Abbe numbers were about a quarter too high, and absorption near the edge was often only half the measured."}, "notes": ["r²SCAN+rVV10 misplaces the f levels of La, so the transitions from or to them are unreliable.", "The onsets share the error of HSE06's gap. In our tests on 150 semiconductors to which it gave 1 to 4 eV, HSE06 missed the measured gap by 0.3 eV on average, and was up to about 1 eV too narrow in ionic ones.", "Coordinates of k are in the reciprocal axes of the conventional cell.", "The remaining notes are on the crystal's structure and ground state.", "The gap in r²SCAN+rVV10 is typically 20 to 30% too narrow, by our tests."], "structure": {"cell": {"a": 11.627, "b": 14.387, "c": 6.975}, "sites": [["La", "4a", 0, 0.1023, 0], ["La", "8b", 0.1838, 0.3998, 0.0842], ["Al", "4a", 0, 0.3016, 0.6285], ["Se", "4a", 0, 0.2821, 0.2888], ["Se", "4a", 0, 0.4577, 0.7604], ["Se", "8b", 0.1613, 0.0272, 0.2925], ["Se", "8b", 0.163, 0.2379, 0.79]], "relaxed_in": "r²SCAN+rVV10", "starting_structure": "a calculated one from the Alexandria database"}, "values": {"refractive_index_at_long_wavelengths": 2.51, "electronic_permittivity": 6.28, "refractive_index_at_589_nm": 2.69, "refractive_index_at_589_nm_by_polarisation": {"along a": 2.72, "along b": 2.64, "along c": 2.71}, "birefringence_at_long_wavelengths": 0.049, "birefringence_at_589_nm": 0.071, "abbe_number": null, "onset_of_direct_absorption_at_1_per_μm_eV": 2.84, "onset_above_band_gap_eV": 0.24, "onset_of_direct_absorption_at_10_per_μm_eV": 3.43, "direct_absorption_at_589_nm_per_μm": 0, "efficiency_of_an_ideal_solar_cell_0.5_μm_thick_by_direct_absorption_percent": 6.5}, "ground_state": {"method": "r²SCAN+rVV10", "program": "dft", "energy_above_hull_meV_per_atom": 24, "magnetic_order": "none"}, "notes_on_the_results": {"notes": ["Every transition is moved up by 0.43 eV, which makes the least direct gap 2.60 eV, as in HSE06. That is also its band gap.", "The transition across r²SCAN+rVV10's least direct gap, at the zone-boundary point k = (0, 1, 0), is weak: its Kane energy 2|p|²/m is 0.08 eV, as a mean over polarisations (0.00 along a, 0.00 along b and 0.24 along c). The first transition at that point whose mean Kane energy is 1 eV or more lies 0.38 eV higher.", "Some polarisation reaches 1 per μm at 2.82 eV, and at 3.03 eV all of them do, a spread of 0.21 eV. By axis, it is first reached at 2.82 eV along a, 3.03 eV along b and 2.82 eV along c.", "Up to 10 eV, the mean ε₂, smoothed by 0.1 eV, has a peak of 10 at 6.2 eV.", "The mean index rises by 0.1762 from 656 to 486 nm, for an Abbe number of 9.6, which doesn't count, since the crystal absorbs at or near those wavelengths.", "Sunlight (AM1.5G) offers 5.0 mA/cm² above the band gap of 2.60 eV, of which a film 500 nm thick on a mirror, with no reflection at its front, absorbs 3.1. With only the radiative loss of a perfect absorber with that gap, a film's efficiency would be 6.5%."]}, "run_times": {"this_property": ["HSE06 single point (20 atoms, 16 k-points): 31 s on 32 vCPUs (AMD EPYC).", "r²SCAN+rVV10 single point with independent-particle optics (20 atoms, 32 k-points, 16-point k-mesh for the optics, 307 bands, k·p interpolation between the k-points): 3.7 min on 4 vCPUs (AMD EPYC).", "r²SCAN+rVV10 single point with independent-particle optics (20 atoms, 32 k-points, 1 k-point for the optics, 110 empty bands): 98 s on 4 vCPUs (AMD EPYC).", "Together these used 38 vCPU-minutes."]}}